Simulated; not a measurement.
{"formula": "Rb2Fe2Br7", "space_group": "P1", "property": "magnetic ground state among collinear orders", "method": {"name": "r²SCAN+U+rVV10 (U = 2.5 eV on Fe)", "program": "dft", "known_error": "On oxides and halides with a U in our tests, it told rightly whether a magnet has a net moment or is an antiferromagnet in 158 of 184, missed measured ordered moments by 0.3 μB on average, and gave an order to 10 of 11 that really have none. Its competing phases and elements may have used any of our builds. Put on one zero, their energies agreed within 0.13 meV per atom in nine of ten, but about one magnetic run in fifty ended in another state."}, "notes": ["The moments are spins alone, and a site's is that within a sphere whose radius is about 0.4 of its atom's shortest bond.", "A label such as Fe1 counts that element's sites, in the structure's order.", "In our tests on five chlorides and bromides, the gap in r²SCAN with a U was up to 1.5 eV too narrow.", "With a U, an order of the d orbitals can distort a crystal far more than it really does."], "caution": "Some of these results are doubtful; see the notes after them.", "values": {"magnetic_order": "antiferromagnetic", "kind_of_order_is_decided_in_this_method": true, "net_moment_μB_per_formula_unit": 0.0, "site_moments_μB": {"Fe1": [3.87, -3.87], "Fe2": [3.53, -3.53], "Br1": [0.14, -0.14], "Br2": [0.1, -0.1], "Br7": [0.04, -0.04], "Br6": [0.13, -0.13], "Br5": [0.13, -0.13]}, "list_of_orders": [{"order": "the ground state's order (spins opposed in all of the Fe1–Fe2 pairs at 4.27 Å, all at 5.84 Å, all of the Fe1–Fe1 pairs at 6.03 Å and none of the Fe1–Fe2 pairs at 6.67 Å)", "energy_meV_per_magnetic_atom": -14.0}, {"order": "spins opposed in all of the Fe1–Fe2 pairs at 4.27 Å, all at 5.84 Å, none of the Fe1–Fe1 pairs at 6.03 Å and all of the Fe1–Fe2 pairs at 6.67 Å", "energy_meV_per_magnetic_atom": -12.3}, {"order": "spins opposed in all of the Fe1–Fe2 pairs at 4.27 Å, all at 5.84 Å, all of the Fe1–Fe1 pairs at 6.03 Å and all of the Fe1–Fe2 pairs at 6.67 Å", "energy_meV_per_magnetic_atom": -12.1}, {"order": "parallel spins", "energy_meV_per_magnetic_atom": 0}]}, "structure": {"cell": {"a": 6.032, "b": 7.192, "c": 9.181, "alpha": 107.78, "beta": 93.93, "gamma": 90.68}, "sites": [["Rb", "1a", 0, 0, 0], ["Rb", "1a", 0.4928, 0.5419, 0.4846], ["Fe", "1a", 0.1847, 0.0376, 0.4915], ["Fe", "1a", 0.3943, 0.4547, 0.9233], ["Br", "1a", 0.361, 0.8526, 0.2758], ["Br", "1a", 0.4918, 0.1833, 0.6704], ["Br", "1a", 0.4928, 0.7519, 0.8657], ["Br", "1a", 0.51, 0.2914, 0.1095], ["Br", "1a", 0.9797, 0.2672, 0.4099], ["Br", "1a", 0.9837, 0.8276, 0.5892], ["Br", "1a", 0.9874, 0.4393, 0.8981]], "relaxed_in": "r²SCAN+U+rVV10 (U = 2.5 eV on Fe)", "starting_structure": "a calculated one from the Alexandria database"}, "ground_state": {"method": "r²SCAN+U+rVV10", "program": "dft", "energy_above_hull_meV_per_atom": 59}, "notes_on_the_results": {"notes": ["By their coarse meshes of k-points, the list's energies can be several meV off.", "The crystal's relaxation began in space group C2/m with 11 atoms in the primitive cell, and didn't keep that symmetry.", "Spins are opposed in all of the Fe1–Fe2 pairs at 4.27 Å and in all at 5.84 Å. The spins form alternating (111) layers, 3.6 Å apart.", "This is the lowest state found from 34 collinear starts. The list's distances and energies, per Fe, are from rougher runs with fewer k-points, on one structure close to the final one. With the two compared states relaxed and with the full k-points, this state lies 11.6 meV per Fe below parallel spins. The list leaves out further states.", "The electrons with a U may settle in several states, and this is the lowest that a search found in this cell. The orbitals with a U have less symmetry than the starting structure, and the atoms were free to follow."]}}